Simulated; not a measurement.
{"formula": "SrYAgS3", "space_group": "C2/m", "property": "large polarons", "method": {"name": "r²SCAN, by Fröhlich's model and Feynman's solution of it, from the band masses, the Born charges and the vibrations at Γ", "program": "dft", "known_error": "In our tests on six simple semiconductors and halides, the electrons' coupling lay within 20% of the value that follows from measurements in five (listed by Devreese, arXiv:cond-mat/0004497) and was half of it in CuCl (whose measured phonon we took from memory), and holes, edges of d or f bands and compounds of Pb, Bi or Po weren't tested."}, "notes": ["Masses are in electron masses, at the polar phonons' energy from each band edge, and α is the Fröhlich coupling. The model leaves out short-range forces, which can trap a carrier whatever its α.", "Here k is in the reciprocal vectors of the cell that is given.", "The remaining notes are on the crystal's structure and ground state.", "r²SCAN puts Cu's and Ag's filled d levels too high, so such a compound's gap is typically 0.6 to 1.1 eV too narrow, and can close."], "caution": "Some of these results are doubtful; see the notes after them.", "values": {"electron_frohlich_coupling": null, "electron_polaron_binding_meV": null, "electron_polaron_mass_m_e": null, "hole_frohlich_coupling": null, "hole_polaron_binding_meV": null, "hole_polaron_mass_m_e": null, "mean_longitudinal_polar_phonon_meV": null}, "structure": {"cell": {"a": 17.332, "b": 3.971, "c": 8.362, "beta": 103.61}, "sites": [["Ag", "4i", 0.021, 0, 0.7119], ["Sr", "4i", 0.3668, 0, 0.9297], ["Y", "4i", 0.3354, 0, 0.4137], ["S", "2a", 0, 0, 0], ["S", "2d", 0, 0.5, 0.5], ["S", "4i", 0.1724, 0, 0.3614], ["S", "4i", 0.1802, 0, 0.819]], "relaxed_in": "r²SCAN", "starting_structure": "a calculated one, made by putting other elements into a structure from the Materials Project or the Crystallography Open Database and relaxing it with the learned potential PET-OMat"}, "ground_state": {"method": "r²SCAN", "program": "dft", "energy_above_hull_meV_per_atom": 4, "magnetic_order": "none"}, "notes_on_the_results": {"notes": ["A polar vibration is so soft that the coupling depends on small errors in the forces. The lowest polar one lies at 13 cm⁻¹, and its kinetic energy is 68% Ag, 13% Sr and 11% S. Adding (2.5 meV)² to the square of each vibration's energy changes the coupling by more than our limit of 8%.", "ε∞ is 5.97 and ε₀ is 16.8, and 1/ε∞ − 1/ε₀, as a mean over directions, is 0.107. The longitudinal polar modes that screen most lie between 18 and 39 meV. Of all this, only ε∞ counts as a value.", "Electrons, at the zone-boundary point k = (1, 0, 0): the conductivity mass is 0.45, and α uses ⟨√m⟩² = 0.48. Summed over the polar modes, α is 1.80, and with a mean phonon of 27 meV the length √(ħ/2mω) is 17.2 Å. The polaron is bound by 49.7 meV, and its mass is 0.65. By direction and band, the masses run from about 0.34 to 1.0 or more, so one mass stands for them only roughly. None of these numbers for the electrons counts as a value, since they rest on that soft vibration.", "Holes, at Γ: the conductivity mass is 0.55, and α uses ⟨√m⟩² = 0.76. Summed over the polar modes, α is 2.19, and with a mean phonon of 28 meV the length √(ħ/2mω) is 13.4 Å. The polaron is bound by 63.2 meV, and its mass is 1.1. With the band's anisotropy, the coupling is taken to add to the polaron's mass as α = 3.35 would in a round band. By direction and band, the masses run from about 0.25 to 8.6 or more, so one mass stands for them only roughly. None of these numbers for the holes counts as a value, since they rest on that soft vibration.", "The lowest vibration at Γ, at 13 cm⁻¹, is too near zero to tell whether the crystal would distort.", "With so narrow a calculated gap, ε∞ and a light band's mass can be far off, and the polarons' values with them."]}, "run_times": {"this_property": ["r²SCAN DFPT Γ-point phonons, permittivity and Born charges with their ground state (12 atoms, 96 k-points, further k-points of its own for the field's response): 6.5 min on 4 vCPUs (Intel Xeon Platinum 8488C).", "r²SCAN DFPT Γ-point phonons with their ground state (12 atoms, 405 k-points): 2.5 min on 16 vCPUs (Intel Xeon).", "r²SCAN single point with band energies, 2 runs (12 atoms, 36 k-points, bands at 105 k-points): 27 s each on 4 vCPUs (Intel Xeon).", "Together these used 69 vCPU-minutes."]}}